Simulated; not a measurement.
{"formula": "Fe2(C2O4)(HPO4)2·2H2O", "space_group": "P-1", "property": "Bader charges", "method": {"name": "r²SCAN+U+rVV10 (U = 2.5 eV on Fe), with Bader's analysis of the density", "program": "our DFT code", "known_error": "In our tests on over 100 crystals, our DFT code's and VASP's mean charges of an element differed by 0.01 e in the median, and by about 0.3 e at most, in perchlorates, where our DFT code's match a calculation with all the electrons."}, "notes": ["Sites are numbered by element in the order of the structure's list, and are given only where an element's atoms differ by 0.05 e or more.", "A Bader charge is not an oxidation state: in a salt it's usually smaller, and in an alloy it also counts how the atoms share the space.", "Our own script averages the atoms' charges, and gives any maximum of the density on a bond between two like atoms of a non-metal or metalloid to those atoms.", "The remaining notes are on the crystal's structure and ground state.", "In our tests on oxides, the gap in r²SCAN with a U missed measured ones by 0.5 eV on average, and was about as often too wide as too narrow.", "r²SCAN+U+rVV10 can choose the wrong magnetic order, or give one to a crystal that really has none."], "structure": {"cell": {"a": 4.989, "b": 7.555, "c": 7.571, "alpha": 96.14, "beta": 101.17, "gamma": 107.08}, "sites": [["Fe", "2i", 0.0369, 0.256, 0.2974], ["H", "2i", 0.2521, 0.0823, 0.607], ["H", "2i", 0.253, 0.4009, 0.9787], ["H", "2i", 0.4534, 0.9617, 0.671], ["C", "2i", 0.1251, 0.9735, 0.0533], ["P", "2i", 0.3564, 0.4553, 0.712], ["O", "2i", 0.2039, 0.8529, 0.9715], ["O", "2i", 0.2121, 0.6018, 0.6718], ["O", "2i", 0.2293, 0.0584, 0.2161], ["O", "2i", 0.229, 0.3375, 0.8521], ["O", "2i", 0.2529, 0.9545, 0.6183], ["O", "2i", 0.2973, 0.3077, 0.5418], ["O", "2i", 0.3174, 0.4509, 0.2065]], "relaxed_in": "r²SCAN+U+rVV10 (U = 2.5 eV on Fe)", "starting_structure": "a measured one from the Crystallography Open Database"}, "values": {"mean_charges_e": {"Fe": 2.04, "H": 0.65, "C": 1.76, "P": 3.9, "O": -1.38}, "charges_of_unlike_sites_e": {"O1": -1.22, "O2": -1.49, "O3": -1.24, "O4": -1.46, "O5": -1.26, "O6": -1.5, "O7": -1.5}, "mean_basin_volumes_Å3": {"Fe": 7.6, "H": 1.6, "C": 4.5, "P": 2.8, "O": 15.8}}, "ground_state": {"method": "r²SCAN+U+rVV10", "program": "our DFT code", "energy_above_hull_meV_per_atom": 31, "magnetic_order": "antiferromagnetic"}, "run_times": {"this_property": ["Our DFT code, r²SCAN+U+rVV10 single point with Bader charges (26 atoms, 168 k-points, spin-polarised): 97 s on 16 vCPUs (AMD EPYC)."]}}